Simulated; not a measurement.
{"formula": "Pb4GaSb3O13", "space_group": "R3m", "property": "refractive index and optical absorption", "method": {"name": "r²SCAN by independent particles, moved to HSE06's gap, without excitons, local fields, phonons or spin–orbit coupling", "program": "dft", "known_error": "In our tests on 54 crystals with direct gaps over 1.2 eV, it missed the refractive index measured below the gap by 3% on average, while Abbe numbers were about a quarter too high, and absorption near the edge was often only half the measured."}, "notes": ["If p, d or f levels of Pb and Sb form a band edge, spin–orbit coupling mixes them, which can shrink the spread between polarisations.", "The onsets share the error of HSE06's gap. In our tests on 31 oxides and halides of Zn, Cd, Ga, In, Ge, Sn or Sb, HSE06's gap was nearly always narrower than the measured one, by 0.55 eV on average.", "The remaining notes are on the crystal's structure and ground state.", "The gap in r²SCAN is typically 20 to 30% too narrow, by our tests.", "With spin–orbit coupling a gap in r²SCAN is usually too narrow, so it needn't be nearer the real one than the gap without."], "caution": "Some of these results are doubtful; see the notes after them.", "structure": {"cell": {"a": 7.444, "c": 17.982}, "sites": [["Pb", "3a", 0, 0, 0], ["Pb", "9b", 0.1643, 0.8357, 0.8365], ["Ga", "3a", 0, 0, 0.5018], ["Sb", "9b", 0.1662, 0.8338, 0.336], ["O", "3a", 0, 0, 0.1261], ["O", "9b", 0.1306, 0.8694, 0.4415], ["O", "9b", 0.132, 0.868, 0.6928], ["O", "9b", 0.2007, 0.7993, 0.2296], ["O", "9b", 0.203, 0.797, 0.9801]], "relaxed_in": "r²SCAN", "starting_structure": "a calculated one from the Materials Project"}, "values": {"refractive_index_at_long_wavelengths": 2.22, "electronic_permittivity": 4.91, "refractive_index_at_589_nm": 2.31, "refractive_index_at_589_nm_by_polarisation": {"across c": 2.3, "along c": 2.32}, "birefringence_at_long_wavelengths": 0.024, "birefringence_at_589_nm": 0.022, "abbe_number": null, "onset_of_direct_absorption_at_1_per_μm_eV": 2.9, "onset_above_band_gap_eV": 0.67, "onset_of_direct_absorption_at_10_per_μm_eV": 3.85, "direct_absorption_at_589_nm_per_μm": 0, "efficiency_of_an_ideal_solar_cell_0.5_μm_thick_by_direct_absorption_percent": 4.2}, "ground_state": {"method": "r²SCAN", "program": "dft", "energy_above_hull_meV_per_atom": 0, "magnetic_order": "none"}, "notes_on_the_results": {"notes": ["Every transition is moved up by 0.66 eV, which makes the least direct gap 2.83 eV, as in HSE06. The band gap in HSE06 is 2.22 eV, and without phonons nothing is absorbed between the two.", "The transition across r²SCAN's least direct gap, at Γ, is allowed: its Kane energy 2|p|²/m is 1.02 eV, as a mean over polarisations (1.5 across c and 0.00 along c). That is summed over the 2 transitions within about 0.03 eV of the lowest.", "Some polarisation reaches 1 per μm at 2.87 eV, and at 3.14 eV all of them do, a spread of 0.27 eV. By axis, it is first reached at 2.87 eV across c and 3.14 eV along c.", "Up to 10 eV, the mean ε₂, smoothed by 0.1 eV, has a peak of 6.3 at 7.0 eV.", "The mean index rises by 0.0825 from 656 to 486 nm, for an Abbe number of 15.9, which doesn't count, since with phonons the crystal would absorb some of that light across its indirect gap.", "Sunlight (AM1.5G) offers 10.2 mA/cm² above the band gap of 2.22 eV, of which a film 500 nm thick on a mirror, with no reflection at its front, absorbs 2.4 by direct transitions. With only the radiative loss of a perfect absorber with that gap, a film's efficiency would be 4.2%. With so indirect a gap a real film also absorbs with a phonon's help, as silicon does, and could be far more efficient.", "Spin–orbit coupling, which is left out, narrows the least direct gap by 0.11 eV, and may move the onsets by as much."]}, "run_times": {"this_property": ["HSE06 single point with band energies (21 atoms, 3×3×3 k-mesh, bands at 4 k-points): 73 s on 16 vCPUs (Intel Xeon).", "r²SCAN single point with independent-particle optics (21 atoms, 4×4×4 k-mesh, 159 bands, k·p interpolation between the k-points): 63 s on 4 vCPUs (AMD EPYC).", "r²SCAN single point with independent-particle optics (21 atoms, 4×4×4 k-mesh, 1 k-point for the optics, 30 empty bands): 25 s on 4 vCPUs (AMD EPYC).", "Together these used 25 vCPU-minutes."]}}